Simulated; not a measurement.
{"formula": "CsRb2YCl6", "space_group": "P2_1/c", "property": "refractive index and optical absorption", "method": {"name": "r²SCAN+rVV10 by independent particles, moved to HSE06's gap, without excitons, local fields, phonons or spin–orbit coupling", "program": "dft", "known_error": "In our tests on 54 crystals with direct gaps over 1.2 eV, it missed the refractive index measured below the gap by 3% on average, while Abbe numbers were about a quarter too high, and absorption near the edge was often only half the measured."}, "notes": ["The onsets rest on HSE06's gap, which is too narrow in such halides, and leave out excitons, which lower a real edge and so take back part of that error. In our tests on five, that gap lay from 1.5 eV under the measured edge of absorption to 0.3 above it.", "Coordinates of k are in the reciprocal axes of the conventional cell.", "The remaining notes are on the crystal's structure and ground state.", "The gap of a halide in r²SCAN+rVV10 is typically 25 to 35% too narrow, by our tests."], "values": {"refractive_index_at_long_wavelengths": 1.61, "electronic_permittivity": 2.6, "refractive_index_at_589_nm": 1.63, "birefringence_at_long_wavelengths": 0.009, "birefringence_at_589_nm": 0.009, "abbe_number": 45, "onset_of_direct_absorption_at_1_per_μm_eV": 6.77, "onset_above_band_gap_eV": 0.17, "onset_of_direct_absorption_at_10_per_μm_eV": 6.93, "direct_absorption_at_589_nm_per_μm": 0, "efficiency_of_an_ideal_solar_cell_0.5_μm_thick_by_direct_absorption_percent": 0.0}, "structure": {"cell": {"a": 7.643, "b": 8.411, "c": 12.624, "beta": 122.26}, "sites": [["Cs", "2a", 0, 0, 0], ["Rb", "4e", 0.2046, 0.0777, 0.7384], ["Y", "2d", 0.5, 0, 0.5], ["Cl", "4e", 0.1702, 0.1618, 0.4518], ["Cl", "4e", 0.263, 0.7427, 0.4057], ["Cl", "4e", 0.4297, 0.0817, 0.2792]], "relaxed_in": "r²SCAN+rVV10", "starting_structure": "a calculated one from the Alexandria database"}, "ground_state": {"method": "r²SCAN+rVV10", "program": "dft", "energy_above_hull_meV_per_atom": 34, "magnetic_order": "none"}, "notes_on_the_results": {"notes": ["Every transition is moved up by 0.86 eV, which makes the least direct gap 6.72 eV, as in HSE06. The band gap in HSE06 is 6.60 eV, and without phonons nothing is absorbed between the two.", "The transition across r²SCAN+rVV10's least direct gap, at a point near k = (0.07, 0, −0.29), is forbidden or nearly so: its Kane energy 2|p|²/m is under 0.01 eV. The first transition at that point whose mean Kane energy is 1 eV or more lies 0.34 eV higher.", "The polarisations' onsets lie close together: their spread, from where one reaches 1 per μm to where all do, is 0.04 eV.", "Up to 14 eV, the mean ε₂, smoothed by 0.1 eV, has peaks of 4.9 at 7.3 eV and 3.7 at 9.4 eV."]}, "run_times": {"this_property": ["HSE06 single point with band energies (20 atoms, 12 k-points, bands at 8 k-points): 40 s on 32 vCPUs (Intel Xeon).", "r²SCAN+rVV10 single point with independent-particle optics (20 atoms, 24 k-points, 12-point k-mesh for the optics, 217 bands, k·p interpolation between the k-points): 3.9 min on 4 vCPUs (Intel Xeon).", "r²SCAN+rVV10 single point with independent-particle optics (20 atoms, 24 k-points, 1 k-point for the optics, 81 empty bands): 24 s on 16 vCPUs (Intel Xeon).", "Together these used 43 vCPU-minutes."]}}